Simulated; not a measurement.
{"material": "RuO₂ on InAlP₂(001)", "family": "semiconductors under one contact", "design": {"semiconductor": "InAlP2", "face": "(001)", "contact": "RuO2"}, "name": "RuO₂ on InAlP₂(001)", "semiconductor": "InAlP2", "semiconductor_face": "(001)", "contact": "RuO2", "contact_structure": "rutile type", "contact_space_group": "P4_2/mnm", "spin": "none, so any magnetic order is left out", "terminating_element": null, "segregated_element": null, "method": "Periodic cells of alternating semiconductor and contact, each with two interfaces and its own orientation of the contact, which takes the strain. The learned potential PET-MAD chose each cell's endings and arrangement. Our DFT code then relaxed all but the semiconductor's middle in r²SCAN (PAW, 480 eV). A barrier joins r²SCAN's Fermi level to the bulk's HSE06 band edges through the electrostatic potential in that middle, with spin–orbit coupling in the valence edge. It and the interface energy are means of the cell's two interfaces. The interface energy is against the bulk semiconductor and the strained contact, whose strain energy is the learned potential's, at the chemical potentials given, which are in the middle of any range that is left free, and against the pure element for any added atoms. That with no reservoir has each cell at the potentials that favour it least, of those that the two crystals allow with the difference between the two mixed elements held as given. A relaxation has settled once its forces are under 0.12 eV/Å and the next step promises under 0.03 eV, or once they are under 0.35 eV/Å and two steps have gained under 0.03 eV.", "check_against_measurements": {"summary": "The calculated electron barriers were compared with 84 published values, for cleanly laid metals and a few silicides on 16 semiconductors, and their difference between two semiconductors under one contact was 0.42 eV off (root mean square), or 0.38 eV without two partly finished cases. Diamond, SiC, GaN and ZnO were then set aside, as their barriers had been 0.6 to 1.2 eV off in separate checks of changing the contact, and on the other eleven it was 0.30 eV off, against 0.58 eV for predicting none, with barriers that were 0.16 eV too low on average, and nearly 0.4 eV on ZnS, ZnTe and CdTe. The difference between two contacts on one III–V crystal was worse than predicting none, and so was that between two nitrides or other such compounds on Si or Ge. On Ge, counting a later comparison, six of the seven contacts that were calculated under 0.35 eV measure 0.49 to 0.60. The ordered alloys, InAs, GaSb, AlSb, AlP, BP, BAs, BeTe, CdSe, the polar faces of CdS, compound contacts on any of these but Si and Ge, hole barriers, interface energies and the effect of changing the face are unchecked.", "properties": {"electron barrier": {"bar": "missed, with an error in a change of 0.42 eV, against a bar of 0.40 and 1.50 for predicting no change, once two partly finished cases are counted", "least_change_taken_as_resolved": "0.45 eV"}}, "failed": {"a barrier's change between two contacts on one III–V crystal": "an error in a change of 0.22 eV, against a bar of 0.40 and 0.17 for predicting no change", "a barrier's change between two nitrides or other such compounds on Si or Ge": "an error in a change of 0.36 eV, against a bar of 0.40 and 0.26 for predicting no change"}}, "notes": ["every interface is clean and at 0 K; the search lets the outer 3 to 4 Å of each crystal mix, which for a reactive metal can take up most or all of the contact, as that may be only 11 Å thick", "the search is short and can miss the lowest arrangement, and the barriers have no image lowering or band bending", "the k-mesh is shifted to leave out the zone's centre, so states at a band's very edge aren't sampled; a negative barrier means that the Fermi level lies in the band, and its size is rough", "VASP supplied the band edges' small steps from the k-mesh to the true extrema, and the spin–orbit shift", "the two mixed elements' chemical potentials differ as the energies of formation of InP and AlP do, or as nearly as the contact allows", "InAlP₂ is an ordered crystal, which stands for the alloy with equal parts"], "caution": "Some of these results are doubtful; see the notes after them.", "electron_barrier_eV": 1.41, "hole_barrier_eV": 0.82, "hse06_band_gap_eV": 2.23, "interface_energy_J_per_m2": -3.74, "interface_energy_with_no_reservoir_J_per_m2": -2.11, "values_are": "means over the cells", "cells_without_a_result": 0, "barrier_standard_error_eV": 0.14, "barrier_standard_error_is": "from the 0.14 eV by which such a contact's cells usually scatter", "chemical_potentials_against_the_elements_eV": {"In": -0.36, "Al": -1.1, "P": -0.36, "Ru": -1.77, "O": -0.89}, "cells": [{"contact_face": "(100)", "contact_strains_percent": [0.1, -3.8], "area_angstrom2": 80.5, "formula": "Al26In20O86P40Ru35", "electron_barrier_eV": 1.41, "hole_barrier_eV": 0.82, "interface_energy_J_per_m2": -3.74, "k_mesh": [4, 4, 1], "largest_force_eV_per_angstrom": 0.194, "relaxation_settled": true, "thickest_mixed_layer_angstrom": 3.2, "contact_atoms": 121, "contact_atoms_over_3.6_angstrom_from_the_semiconductors": 61, "structure_from_the_learned_potential": {"lattice_angstrom": [[4.012, 8.024, 0.0], [-8.024, 4.012, 0.0], [2.08, -4.281, 39.676]], "species": ["O", "O", "O", "O", "O", "O", "O", "O", "O", "O", "O", "O", "Ru", "Ru", "Ru", "Ru", "Ru", "Al", "O", "O", "O", "O", "O", "O", "Al", "O", "O", "O", "O", "Al", "Al", "O", "Al", "O", "P", "O", "P", "P", "P", "P", "In", "In", "In", "In", "In", "P", "P", "P", "P", "P", "Al", "Al", "Al", "Al", "Al", "P", "P", "P", "P", "P", "In", "In", "In", "In", "In", "P", "P", "P", "P", "P", "Al", "Al", "Al", "Al", "Al", "P", "P", "P", "P", "P", "In", "In", "In", "In", "In", "P", "P", "P", "P", "P", "Al", "Al", "Al", "Al", "Al", "P", "P", "P", "P", "P", "In", "In", "In", "In", "In", "O", "P", "P", "P", "P", "P", "O", "Al", "Al", "Al", "Al", "O", "O", "O", "O", "O", "Al", "O", "O", "Al", "O", "O", "O", "O", "Ru", "Ru", "Ru", "Ru", "Ru", "Ru", "O", "O", "O", "O", "O", "O", "O", "O", "O", "O", "O", "O", "Ru", "Ru", "Ru", "Ru", "Ru", "Ru", "O", "O", "O", "O", "O", "O", "O", "O", "O", "O", "O", "O", "Ru", "Ru", "Ru", "Ru", "Ru", "Ru", "O", "O", "O", "O", "O", "O", "O", "O", "O", "O", "O", "O", "Ru", "Ru", "Ru", "Ru", "Ru", "Ru", "O", "O", "O", "O", "O", "O", "O", "O", "O", "O", "O", "O", "Ru", "Ru", "Ru", "Ru", "Ru", "Ru"], "cartesian_positions_angstrom": [[-5.213, 6.416, -16.666], [-2.515, 5.3, -16.595], [2.101, 7.833, -16.621], [0.109, 3.898, -16.632], [-0.546, 9.228, -16.546], [-3.251, 10.428, -16.5], [-2.836, 7.896, -16.098], [0.392, 1.295, -16.137], [-2.212, 2.542, -16.063], [2.458, 5.085, -16.096], [-0.308, 6.559, -15.882], [-4.704, 3.951, -15.838], [-1.192, 1.109, -15.292], [-4.546, 7.542, -15.288], [-3.932, 2.286, -15.147], [0.708, 5.013, -15.175], [-2.17, 6.386, -15.044], [-3.299, 10.365, -14.715], [1.035, 8.694, -14.285], [-1.102, 4.928, -14.271], [-6.233, 7.532, -14.288], [-4.013, 5.956, -14.236], [3.54, 7.565, -14.246], [-1.68, 10.618, -14.106], [-4.93, 4.329, -13.989], [-4.047, 8.97, -13.922], [-0.828, 2.114, -13.73], [-3.421, 3.451, -13.514], [1.438, 5.9, -13.408], [1.988, 7.545, -13.38], [-1.69, 3.563, -13.352], [-1.904, 7.399, -13.092], [-5.503, 8.5, -12.943], [-6.117, 4.748, -12.652], [-2.637, 7.718, -11.793], [-4.204, 7.756, -11.744], [-6.785, 4.232, -11.34], [2.899, 8.044, -11.238], [-1.049, 4.009, -11.124], [1.145, 4.045, -11.038], [-2.097, 9.935, -10.311], [-1.957, 6.041, -9.911], [-1.827, 1.99, -9.76], [2.043, 6.054, -9.714], [-6.168, 6.092, -9.646], [-0.069, 10.034, -8.549], [-3.999, 5.993, -8.359], [-3.871, 9.964, -8.318], [-0.03, 6.149, -8.227], [-0.03, 1.987, -7.998], [-4.025, 3.967, -7.1], [-0.019, 8.138, -7.02], [-3.97, 7.999, -7.01], [-3.99, 11.944, -6.927], [-0.012, 4.091, -6.927], [-5.97, 3.988, -5.695], [2.038, 4.025, -5.699], [1.985, 8.019, -5.692], [-2.056, 4.018, -5.706], [-1.994, 8.035, -5.685], [-2.006, 10.03, -4.14], [-6.018, 6.018, -4.14], [2.006, 6.018, -4.14], [-2.006, 2.006, -4.14], [-2.006, 6.018, -4.14], [0.0, 10.03, -2.588], [-4.012, 6.018, -2.588], [-4.012, 10.03, -2.588], [0.0, 2.006, -2.588], [0.0, 6.018, -2.588], [-4.012, 4.012, -1.294], [-4.012, 8.024, -1.294], [0.0, 0.0, -1.294], [0.0, 4.012, -1.294], [0.0, 8.024, -1.294], [-6.018, 4.012, 0.0], [2.006, 4.012, 0.0], [2.006, 8.024, 0.0], [-2.006, 4.012, 0.0], [-2.006, 8.024, 0.0], [-2.006, 10.03, 1.552], [-6.018, 6.018, 1.552], [2.006, 6.018, 1.552], [-2.006, 2.006, 1.552], [-2.006, 6.018, 1.552], [0.0, 10.03, 3.104], [-4.012, 6.018, 3.104], [-4.012, 10.03, 3.104], [0.0, 2.006, 3.104], [0.0, 6.018, 3.104], [-4.012, 4.012, 4.398], [-4.012, 8.024, 4.398], [0.0, 0.0, 4.398], [0.0, 4.012, 4.398], [0.0, 8.024, 4.398], [-6.032, 4.088, 5.73], [2.011, 4.072, 5.622], [2.037, 8.035, 5.763], [-2.013, 4.052, 5.661], [-2.013, 8.015, 5.681], [-1.697, 2.103, 7.237], [-5.877, 6.197, 7.287], [2.104, 5.998, 7.314], [-2.052, 10.091, 7.249], [-2.098, 6.026, 7.313], [1.104, 9.327, 8.79], [-0.376, 8.843, 8.751], [-3.947, 9.504, 8.729], [0.029, 5.336, 8.713], [-4.058, 5.417, 8.748], [0.146, 3.037, 8.786], [0.052, 5.939, 10.2], [-3.986, 6.957, 10.466], [-0.722, 7.474, 10.738], [-4.322, 9.838, 10.962], [0.048, 2.094, 10.984], [-4.978, 8.237, 11.201], [-2.374, 7.165, 11.178], [-7.092, 4.618, 11.236], [-1.631, 1.809, 11.322], [-4.349, 3.114, 11.311], [-5.473, 4.346, 11.819], [-4.622, 5.868, 11.85], [2.654, 6.922, 11.907], [-2.715, 3.028, 11.924], [-2.862, 10.024, 11.989], [0.057, 8.335, 12.04], [-1.938, 4.558, 12.08], [0.695, 3.263, 12.11], [1.871, 8.507, 12.906], [-0.998, 9.91, 12.89], [-3.784, 11.474, 12.972], [-5.536, 7.409, 13.008], [-2.846, 6.133, 12.984], [-0.213, 4.702, 13.115], [-5.812, 3.724, 13.522], [-3.075, 2.226, 13.553], [-3.79, 7.618, 13.821], [1.566, 4.865, 13.872], [-1.123, 6.257, 13.848], [-0.502, 0.978, 13.887], [1.212, 7.504, 14.419], [-1.498, 8.898, 14.39], [-3.458, 4.961, 14.359], [-4.16, 10.297, 14.429], [-6.12, 6.267, 14.448], [-0.826, 3.607, 14.483], [-2.597, 3.455, 15.301], [-0.553, 7.44, 15.294], [-5.191, 4.761, 15.274], [-3.224, 8.779, 15.293], [0.127, 2.108, 15.316], [2.148, 6.064, 15.312], [-4.342, 3.202, 16.138], [-2.309, 7.291, 16.169], [-6.946, 4.601, 16.13], [-4.956, 8.582, 16.198], [-1.66, 1.964, 16.163], [0.382, 5.942, 16.164], [-1.997, 4.619, 16.723], [0.026, 8.606, 16.733], [-4.632, 5.888, 16.726], [-2.63, 9.95, 16.721], [0.727, 3.27, 16.73], [2.734, 7.291, 16.711], [-2.906, 6.096, 17.612], [-0.902, 10.088, 17.618], [-5.546, 7.392, 17.604], [-3.536, 11.45, 17.573], [-0.224, 4.765, 17.578], [1.778, 8.759, 17.587], [-3.162, 2.204, 18.484], [-1.155, 6.25, 18.474], [-5.811, 3.576, 18.482], [-3.824, 7.566, 18.526], [-0.484, 0.892, 18.433], [1.531, 4.868, 18.449], [-3.475, 4.894, 19.051], [-1.502, 8.921, 19.064], [-6.175, 6.219, 19.012], [-4.137, 10.26, 18.977], [-0.812, 3.578, 18.971], [1.2, 7.542, 19.006], [-2.527, 3.395, 19.894], [-0.546, 7.432, 19.901], [-5.23, 4.764, 19.907], [-3.261, 8.784, 19.934], [0.082, 2.078, 19.86], [2.152, 6.046, 19.869], [-4.282, 3.288, 20.767], [-2.289, 7.31, 20.812], [-6.992, 4.642, 20.74], [-5.005, 8.571, 20.807], [-1.639, 1.866, 20.757], [0.404, 5.947, 20.748], [-1.92, 4.614, 21.302], [0.08, 8.588, 21.346], [-4.67, 5.945, 21.358], [-2.654, 10.032, 21.317], [0.69, 3.242, 21.275], [2.727, 7.214, 21.292], [-2.904, 6.068, 22.181], [-0.881, 10.101, 22.175], [-5.64, 7.41, 22.264], [-3.58, 11.521, 22.197], [-0.157, 4.756, 22.154], [1.845, 8.702, 22.213]]}, "structure_relaxed_in_r2scan": {"lattice_angstrom": [[4.012, 8.024, 0.0], [-8.024, 4.012, 0.0], [2.031, -4.292, 39.638]], "species": ["O", "O", "O", "O", "O", "O", "O", "O", "O", "O", "O", "O", "Ru", "Ru", "Ru", "Ru", "Ru", "Al", "O", "O", "O", "O", "O", "O", "Al", "O", "O", "O", "O", "Al", "Al", "O", "Al", "O", "P", "O", "P", "P", "P", "P", "In", "In", "In", "In", "In", "P", "P", "P", "P", "P", "Al", "Al", "Al", "Al", "Al", "P", "P", "P", "P", "P", "In", "In", "In", "In", "In", "P", "P", "P", "P", "P", "Al", "Al", "Al", "Al", "Al", "P", "P", "P", "P", "P", "In", "In", "In", "In", "In", "P", "P", "P", "P", "P", "Al", "Al", "Al", "Al", "Al", "P", "P", "P", "P", "P", "In", "In", "In", "In", "In", "O", "P", "P", "P", "P", "P", "O", "Al", "Al", "Al", "Al", "O", "O", "O", "O", "O", "Al", "O", "O", "Al", "O", "O", "O", "O", "Ru", "Ru", "Ru", "Ru", "Ru", "Ru", "O", "O", "O", "O", "O", "O", "O", "O", "O", "O", "O", "O", "Ru", "Ru", "Ru", "Ru", "Ru", "Ru", "O", "O", "O", "O", "O", "O", "O", "O", "O", "O", "O", "O", "Ru", "Ru", "Ru", "Ru", "Ru", "Ru", "O", "O", "O", "O", "O", "O", "O", "O", "O", "O", "O", "O", "Ru", "Ru", "Ru", "Ru", "Ru", "Ru", "O", "O", "O", "O", "O", "O", "O", "O", "O", "O", "O", "O", "Ru", "Ru", "Ru", "Ru", "Ru", "Ru"], "cartesian_positions_angstrom": [[-5.205, 6.421, -16.646], [-2.529, 5.199, -16.594], [2.124, 7.818, -16.573], [0.149, 3.899, -16.607], [-0.544, 9.216, -16.543], [-3.258, 10.418, -16.447], [-2.831, 7.869, -16.105], [0.394, 1.307, -16.154], [-2.186, 2.5, -16.08], [2.463, 5.069, -16.057], [-0.304, 6.537, -15.897], [-4.746, 3.942, -15.84], [-1.156, 1.095, -15.271], [-4.534, 7.513, -15.257], [-3.931, 2.298, -15.176], [0.71, 4.998, -15.178], [-2.206, 6.347, -15.067], [-3.284, 10.366, -14.657], [1.089, 8.723, -14.287], [-1.088, 4.923, -14.289], [-6.224, 7.528, -14.268], [-4.01, 5.924, -14.201], [3.554, 7.561, -14.197], [-1.666, 10.614, -14.064], [-4.934, 4.3, -13.938], [-4.034, 8.97, -13.898], [-0.763, 2.144, -13.759], [-3.391, 3.461, -13.53], [1.438, 5.893, -13.403], [1.98, 7.532, -13.372], [-1.665, 3.56, -13.354], [-1.929, 7.38, -13.092], [-5.486, 8.508, -12.919], [-6.113, 4.744, -12.612], [-2.628, 7.713, -11.782], [-4.195, 7.781, -11.697], [-6.804, 4.222, -11.308], [2.904, 8.033, -11.222], [-1.05, 3.993, -11.112], [1.134, 4.031, -11.016], [-2.077, 9.921, -10.305], [-1.976, 6.018, -9.904], [-1.829, 1.979, -9.734], [2.051, 6.044, -9.692], [-6.18, 6.081, -9.617], [-0.068, 10.032, -8.546], [-4.007, 5.983, -8.353], [-3.861, 9.949, -8.327], [-0.037, 6.15, -8.242], [-0.04, 1.981, -7.979], [-4.031, 3.962, -7.088], [-0.022, 8.132, -7.018], [-3.973, 7.991, -7.008], [-3.994, 11.925, -6.926], [-0.016, 4.094, -6.925], [-5.979, 3.989, -5.69], [2.034, 4.025, -5.699], [1.982, 8.018, -5.693], [-2.058, 4.02, -5.704], [-1.996, 8.032, -5.682], [-2.006, 10.03, -4.14], [-6.018, 6.018, -4.14], [2.006, 6.018, -4.14], [-2.006, 2.006, -4.14], [-2.006, 6.018, -4.14], [0.0, 10.03, -2.588], [-4.012, 6.018, -2.588], [-4.012, 10.03, -2.588], [0.0, 2.006, -2.588], [0.0, 6.018, -2.588], [-4.012, 4.012, -1.294], [-4.012, 8.024, -1.294], [0.0, 0.0, -1.294], [0.0, 4.012, -1.294], [0.0, 8.024, -1.294], [-6.018, 4.012, 0.0], [2.006, 4.012, 0.0], [2.006, 8.024, 0.0], [-2.006, 4.012, 0.0], [-2.006, 8.024, 0.0], [-2.006, 10.03, 1.552], [-6.018, 6.018, 1.552], [2.006, 6.018, 1.552], [-2.006, 2.006, 1.552], [-2.006, 6.018, 1.552], [0.0, 10.03, 3.104], [-4.012, 6.018, 3.104], [-4.012, 10.03, 3.104], [0.0, 2.006, 3.104], [0.0, 6.018, 3.104], [-4.012, 4.012, 4.398], [-4.012, 8.024, 4.398], [0.0, 0.0, 4.398], [0.0, 4.012, 4.398], [0.0, 8.024, 4.398], [-6.044, 4.129, 5.721], [2.014, 4.056, 5.62], [2.039, 8.024, 5.759], [-2.028, 4.051, 5.657], [-1.986, 8.035, 5.747], [-1.731, 2.087, 7.204], [-5.896, 6.206, 7.31], [2.078, 5.973, 7.296], [-2.132, 10.167, 7.246], [-2.196, 5.996, 7.312], [1.006, 9.162, 8.684], [-0.507, 9.169, 8.982], [-3.993, 9.462, 8.719], [-0.03, 5.323, 8.657], [-4.111, 5.35, 8.79], [0.083, 3.051, 8.765], [0.02, 5.989, 10.113], [-4.037, 6.93, 10.494], [-0.792, 7.449, 10.74], [-4.374, 9.802, 10.951], [0.015, 2.091, 10.977], [-5.034, 8.216, 11.213], [-2.425, 7.114, 11.205], [-7.136, 4.614, 11.237], [-1.662, 1.793, 11.302], [-4.389, 3.084, 11.313], [-5.517, 4.334, 11.811], [-4.667, 5.857, 11.895], [2.598, 6.896, 11.883], [-2.741, 3.006, 11.915], [-2.926, 9.974, 11.982], [0.018, 8.297, 12.021], [-1.973, 4.54, 12.091], [0.658, 3.282, 12.08], [1.837, 8.467, 12.869], [-1.048, 9.868, 12.873], [-3.847, 11.454, 12.958], [-5.589, 7.403, 13.025], [-2.896, 6.084, 13.021], [-0.259, 4.675, 13.135], [-5.87, 3.69, 13.504], [-3.106, 2.192, 13.527], [-3.836, 7.584, 13.819], [1.524, 4.868, 13.872], [-1.158, 6.236, 13.85], [-0.533, 0.974, 13.85], [1.182, 7.501, 14.403], [-1.534, 8.891, 14.387], [-3.522, 4.897, 14.37], [-4.214, 10.268, 14.427], [-6.187, 6.256, 14.418], [-0.858, 3.57, 14.476], [-2.626, 3.386, 15.28], [-0.574, 7.438, 15.283], [-5.285, 4.732, 15.26], [-3.254, 8.775, 15.285], [0.074, 2.066, 15.317], [2.097, 6.073, 15.312], [-4.389, 3.192, 16.099], [-2.348, 7.259, 16.147], [-7.031, 4.549, 16.14], [-5.008, 8.565, 16.171], [-1.703, 1.892, 16.157], [0.332, 5.908, 16.16], [-2.037, 4.56, 16.682], [-0.008, 8.59, 16.714], [-4.694, 5.875, 16.69], [-2.678, 9.93, 16.715], [0.672, 3.228, 16.702], [2.67, 7.238, 16.723], [-2.943, 6.051, 17.561], [-0.934, 10.078, 17.596], [-5.611, 7.381, 17.573], [-3.603, 11.418, 17.599], [-0.27, 4.726, 17.559], [1.74, 8.736, 17.601], [-3.193, 2.21, 18.467], [-1.203, 6.214, 18.445], [-5.858, 3.566, 18.458], [-3.862, 7.528, 18.479], [-0.522, 0.876, 18.468], [1.484, 4.867, 18.452], [-3.52, 4.878, 19.009], [-1.531, 8.897, 19.002], [-6.217, 6.22, 18.994], [-4.188, 10.214, 18.997], [-0.852, 3.561, 18.967], [1.158, 7.538, 19.002], [-2.573, 3.378, 19.885], [-0.608, 7.386, 19.856], [-5.269, 4.757, 19.875], [-3.28, 8.718, 19.893], [0.049, 2.073, 19.877], [2.089, 6.037, 19.879], [-4.357, 3.272, 20.731], [-2.349, 7.237, 20.798], [-7.023, 4.616, 20.737], [-5.02, 8.55, 20.793], [-1.693, 1.838, 20.771], [0.336, 5.926, 20.758], [-1.988, 4.577, 21.284], [0.017, 8.552, 21.284], [-4.712, 5.901, 21.343], [-2.668, 9.959, 21.249], [0.663, 3.241, 21.274], [2.696, 7.204, 21.309], [-2.945, 6.043, 22.181], [-0.894, 10.07, 22.124], [-5.654, 7.381, 22.255], [-3.559, 11.456, 22.153], [-0.221, 4.763, 22.144], [1.76, 8.674, 22.197]]}}], "notes_on_the_results": {"notes": ["in its cell the two crystals have mixed, so the interface isn't abrupt: the barrier there is that of the mixed layer found, and not of the contact's own crystal and face, and the interface energy includes the heat of that reaction, as far as this thin cell and short search let it go", "the search could add or remove atoms at the chemical potentials given, as if from a reservoir, and the interface energy includes what that gained; had the two crystals been their only source, with pure elements left over or the alloy's proportions shifted, the same cells would give −2.11 J/m², or less if those elements reacted in turn", "along (001) this ordered alloy is a stack of pure planes, and the search tried only three of each face's four endings, so which parent compound's layer meets the contact, and a surplus of up to a plane, may come from that limit or from only a slight preference"]}, "run_times": ["structure search with the learned potential PET-MAD, 3 runs (193 to 207 atoms): 709 to 1,011 s each on 16 vCPUs (Intel Xeon).", "r²SCAN relaxation in our DFT code (207 atoms): 680 s on 16 vCPUs (AMD EPYC).", "r²SCAN single point in our DFT code (207 atoms): 1,746 s on 16 vCPUs (AMD EPYC)."]}